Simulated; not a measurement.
{"formula": "Na3NiF6", "space_group": "P2_1/c", "property": "lattice thermal conductivity", "of": {"temperature_K": 300}, "method": {"name": "the phonons' Boltzmann equation with three-phonon, four-phonon and isotope scattering but none by spins, and wave-like tunnelling between branches, on forces from r²SCAN+U", "program": "The DFT code, phono3py 4.13 and FourPhonon 1.3, with our own scripts for the force constants", "known_error": "In our tests near 300 K, some in PBEsol, crystals that were too anharmonic for this method or had imaginary modes came out at 0.3 to 4 times the measured value."}, "notes": ["The forces are those of the antiferromagnetic state that was calculated, at 0 K. Heat that the spins carry is left out, and so is their scattering of phonons. That scattering would lower the lattice's part, above all where the spins are disordered. In our test at 300 K, MnF₂, MnO and MnTe, and NiO and Fe₂O₃ with a U, came out at 0.7 to 1.4 times their measured conductivities, but Cr₂O₃ at 3.4 times.", "An element's sites are numbered in the order in which the structure lists them.", "Wavevectors q are in the reciprocal axes of the conventional cell.", "The remaining notes are on the crystal's structure and ground state.", "A real form can lie above another if it is made at high pressure or temperature. DFT can also misrank two forms, as r²SCAN puts rutile above anatase, and hcp Co above bcc.", "In our tests on five chlorides and bromides, the gap in r²SCAN with a U was up to 1.5 eV too narrow. We have tested no fluoride, whose gap may be several eV too narrow.", "r²SCAN+U can choose the wrong magnetic order, or give one to a crystal that really has none."], "caution": "Some of these results are doubtful; see the notes after them.", "structure": {"cell": {"a": 5.42, "b": 5.683, "c": 9.458, "beta": 124.35}, "sites": [["Na", "2a", 0, 0, 0], ["Na", "4e", 0.2242, 0.0637, 0.7458], ["Ni", "2d", 0.5, 0, 0.5], ["F", "4e", 0.1615, 0.1792, 0.4448], ["F", "4e", 0.2588, 0.7235, 0.4286], ["F", "4e", 0.3946, 0.0549, 0.2736]], "relaxed_in": "r²SCAN+U (U = 2.4 eV on Ni)", "starting_structure": "a calculated one from the Materials Project"}, "values": {"conductivity_W_per_m_K": null}, "ground_state": {"method": "r²SCAN+U", "program": "dft", "energy_above_hull_meV_per_atom": 12, "magnetic_order": "antiferromagnetic", "kind_of_order_is_decided_in_this_method": false}, "notes_on_the_results": {"notes": ["Those differ slightly, which adds to the error of any difference between the runs, and can by itself fail a check.", "The conductivity isn't settled, since at 300 K the calculated widths of its phonons are on average 8.8% of their frequencies, and we trust this perturbation theory only up to 8%. The fitted force constants give no imaginary phonon.", "The solution itself came to 1.37 W/(m K), as a mean over directions. That and the figures below may be far off, and count as no values. In our tests, crystals that were too anharmonic mostly came out at 0.4 to 0.9 times their measured conductivities, but CuI at 4 times. The force constants were fitted to the forces in 70 randomly displaced supercells, with Born charges found by perturbation theory with PBEsol+U, on the crystal as relaxed in that, with a U of 6.2 eV on Ni.", "By direction, the solution came to 1.31 W/(m K) along a, 1.38 along b and 1.34 along c, and its principal values are 1.30, 1.38 and 1.43. The lowest lies 22° from a.", "The heat capacity is 2.99 MJ/(m³ K). In displacements as large as classical thermal motion's, the cubic forces are 23% of the harmonic ones. The strongest bonds set that figure, which says little of a loosely held atom. Over all the modes, most of which carry little heat, the phonons' widths are on average 8.8% of their frequencies. Four-phonon collisions make 23% of the scattering of those that carry the heat.", "Half of the heat is carried by phonons below 48 cm⁻¹, and nine tenths below 241, in a spectrum that reaches 564 and whose widest gap runs from 420 to 464. Half is carried by free paths of over 7.7 nm, in modes that hold 0.47% of the heat capacity. Half is carried by phonons that are faster than 2.6 km/s, and half by those that live longer than 2.4 ps. These medians follow whichever modes still carry the heat, so more scattering can raise them.", "By frequency, in steps of 50 cm⁻¹ from zero, the shares of the heat are 53, 22, 7, 4, 4, 2, 2 and 2%, with 3% above 400. By branch, counted from the lowest at each wavevector, the first 6 carry 26, 23, 20, 2, 2 and 1%, and the other 54 together 26%.", "These are the 8 modes with the largest shares of the heat on this mesh of 315 wavevectors, each with its number of equivalent wavevectors, its frequency, speed and lifetime, and their joint share: branch 3 at q = (1/9, 0, 0), ×2, 41 cm⁻¹, 4.8 km/s, 6.9 ps, 4.1%; branch 1 at q = (1/9, 0, −1/5), ×2, 20 cm⁻¹, 2.9 km/s, 19 ps, 3.9%; branch 3 at q = (0, 1/7, 0), ×2, 48 cm⁻¹, 5.4 km/s, 3.5 ps, 3.0%; branch 3 at q = (0, 0, 1/5), ×2, 44 cm⁻¹, 5.0 km/s, 4.7 ps, 3.0%; branch 1 at q = (0, 0, 1/5), ×2, 20 cm⁻¹, 2.6 km/s, 17 ps, 3.0%; branch 2 at q = (1/9, 0, 0), ×2, 26 cm⁻¹, 3.1 km/s, 9.7 ps, 2.3%; branch 1 at q = (0, 1/7, 0), ×2, 25 cm⁻¹, 2.9 km/s, 9.6 ps, 2.3%; branch 2 at q = (0, 1/7, 1/5), ×4, 38 cm⁻¹, 3.0 km/s, 5.5 ps, 2.3%. The modes nearest Γ also stand for the longer waves that the mesh misses, so their shares, and those of the lowest frequencies, depend on the mesh. The four-phonon rates are sampled at random, so the lifetime and share of a mode that is scattered mostly that way can be far off.", "It would be 21% higher without four-phonon scattering, the same with one isotope of each element, and the same by relaxation times, which treat every collision as resisting the flow. Tunnelling between modes gives 45% of it, or 0.61 W/(m K), which is left out of the shares of the heat above. Our own correction for the longest sound waves, which phono3py's mesh samples poorly, gives 10% of the conductivity. In grains of 100 nm, whose walls scatter every phonon, it is 1.27 W/(m K), or 93% as much. That includes 0.61 W/(m K) of tunnelling, which was calculated again with the walls' scattering added to the modes' widths. Of the heat in those grains, tunnelling aside, half is carried below 55 cm⁻¹ and nine tenths below 258, and the lowest three branches carry 65%. With tunnelling, the conductivity within such a grain is 1.23 W/(m K) along a, 1.30 along b and 1.23 along c. Tunnelling isn't calculated again for the mean values without four-phonon scattering and with one isotope of each element, but is held at 0.61 W/(m K).", "By the fitted force constants, the lowest optical mode at Γ is 76 cm⁻¹, with 50% of its kinetic energy on F (26% on F1 and 15% on F2), 27% on Ni and 23% on Na (19% on Na2); and the lowest mode of the waves that double the cell, at q = (1/2, 0, 0), is 44 cm⁻¹, with 72% of its kinetic energy on F (27% on F1 and 25% on F3) and 28% on Na (16% on Na2 and 11% on Na1). A mode can be low because its atoms are heavy, so these shares needn't show which atom is held most loosely.", "At 300 K its phonons are strongly damped. Heat then also shifts their frequencies, which is left out, and can change the value by a third or more.", "A separate calculation of its harmonic spectrum, by frozen waves, found no imaginary mode at its own wavevectors.", "The remaining notes are on the crystal's structure and ground state.", "The crystal lies 12 meV per atom above another structure of this formula, one from the Materials Project in space group P2_1/c, which starts out like this one and relaxes to a lower minimum.", "The magnetic order is undecided, since the lowest states are too close to rank with confidence."]}, "run_times": {"this_property": ["Drawing of randomly displaced supercells: 1 s on 4 vCPUs (AMD EPYC).", "r²SCAN+U single point, 73 runs (spin-polarised): from 30 s (60 atoms, 9 k-points) to 5.9 min (100 atoms, 9 k-points) on 16 vCPUs (AMD EPYC), summing to 2.0 h.", "r²SCAN+U single point, with its SCF unconverged (100 atoms, 2×2×2 k-mesh, spin-polarised): 17 min on 16 vCPUs (AMD EPYC).", "r²SCAN+U single point (100 atoms, 2×2×2 k-mesh, spin-polarised): 55 min on 32 vCPUs (Intel Xeon).", "PBEsol+U single point, 3 runs (20 atoms, spin-polarised): from 13 s (24 k-points, light settings) to 22 s (36 k-points) on 4 vCPUs (AMD EPYC), summing to 49 s.", "PBEsol+U single point (20 atoms, 160 k-points, spin-polarised): 22 s on 16 vCPUs (AMD EPYC).", "PBEsol+U search for the lowest filling of the orbitals, 2 runs (20 atoms, 12 k-points, spin-polarised, light settings): 11 s to 2.5 min each on 4 vCPUs (AMD EPYC).", "PBEsol+U relaxation (20 atoms, 36 k-points, spin-polarised, 5 steps): 11 s on 16 vCPUs (AMD EPYC).", "PBEsol+U single point with band energies, 2 runs (20 atoms, 160 k-points, spin-polarised): 25 s (bands at 147 k-points) and 26 s (bands at 87 k-points) on 16 vCPUs (AMD EPYC).", "PBEsol+U DFPT permittivity and Born charges with their ground state (20 atoms, 75 k-points, further k-points of its own for the field's response, spin-polarised): 3.5 min on 16 vCPUs (AMD EPYC).", "phono3py and FourPhonon, phonon Boltzmann transport with three-phonon scattering and randomly sampled four-phonon processes, after a fit of force constants to given forces (20 atoms, 315 three-phonon q-points): 5.5 min on 16 vCPUs (AMD EPYC).", "Together these used 68 vCPU-hours."]}}